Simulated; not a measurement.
{"formula": "Pd6AuIn2", "space_group": "C2/m", "property": "optical response and colour of a metal", "method": {"name": "r²SCAN", "program": "dft", "known_error": "In our tests on 21 metals, its reflectance near 633 nm missed the measured one by 4 percentage points in the median, but by 19 to 28 in copper, TiN and AuAl₂, and in an earlier test by 38 in VN."}, "notes": ["The spectrum is that of independent particles, without local fields or spin–orbit coupling. The free electrons' damping isn't calculated, but taken as 0.1 eV. The transitions between bands are smeared by 0.1 eV, and their lifetimes, which would smooth peaks and dips, are left out.", "A reflectance is a flat surface's at normal incidence, and the colour is that of its mirror reflection in daylight. They and ε are means over polarisations. The film is free-standing and has that mean ε, and the sunlight is AM1.5G. The sphere is far smaller than the wavelength, and a value for a range is a mean over photon energy.", "The lowest plasmon is taken as the first energy at which ε₁ rises through zero with an ε₂ under 2, or under 5 if that zero is sharp."], "structure": {"cell": {"a": 7.564, "b": 4.681, "c": 8.311, "beta": 96.09}, "sites": [["Pd", "4i", 0.0041, 0, 0.3336], ["Pd", "4i", 0.3303, 0, 0.5525], ["Pd", "4i", 0.3308, 0, 0.8894], ["Au", "2a", 0, 0, 0], ["In", "4i", 0.3389, 0, 0.2299]], "relaxed_in": "r²SCAN", "starting_structure": "a calculated one from the Alexandria database"}, "values": {"unscreened_plasma_energy_of_free_electrons_eV": 5.8, "least_unscreened_plasma_energy_over_polarisations_eV": 5.51, "polarisation_of_plasmon_and_onset": "none, as they are those of the mean ε", "lowest_plasmon_eV": null, "interband_onset_eV": null, "reflectance_percent": {"450 nm": 51, "550 nm": 59, "633 nm": 63, "650 nm": 64}, "permittivity_at_633_nm": {"ε1": -8.5, "ε2": 14}, "interband_ε2": {"0.5 eV": 58, "0.75 eV": 28, "1 eV": 23, "1.25 eV": 20, "1.5 eV": 19, "2 eV": 13, "3 eV": 8.4, "5 eV": 5.1}, "plasmonic_quality_−ε1/ε2_at_633_nm": 0.6, "colour_CIELAB": {"L*": 81, "a*": 1, "b*": 7, "C*": 7}, "sunlight_absorbed_by_an_opaque_piece_percent": 33, "daylight_through_a_10_nm_film_percent": 32, "width_of_hyperbolic_range_eV": 0.0, "absorption_of_a_small_sphere_in_water_um2_per_um3": {"400 to 700 nm": 24, "700 to 1350 nm": 5.2}, "mean_interband_ε2_from_800_to_2500_nm": 26}, "ground_state": {"method": "r²SCAN", "program": "dft", "energy_above_hull_meV_per_atom": 50, "magnetic_order": "none"}, "notes_on_the_results": {"notes": ["The free electrons' plasma energy is 5.80 eV (6.0 along c, 5.9 along b and 5.5 perpendicular to the bc plane). The mean ε₁ first rises through zero at 5.11 eV, but with an ε₂ of 5.0 that is too damped to count as a plasmon. The mean ε has no plasmon up to 24 eV.", "The mean ε₂ of the transitions between bands is already over 1 at 0.3 eV, the lowest energy that is looked at, so no onset is given.", "At 633 nm, depending on the polarisation, the reflectance runs from 60 to 64%, a contrast of 4 points.", "The absorption of a small sphere of it in water has no strong, clear peak between 0.5 and 5 eV, but rises to 73 μm² per μm³ by 5 eV. The sphere's plasmon needs ε₁ near −3.5 and a small ε₂.", "From 7.56 eV to 8 eV, the highest that is looked at, ε₁ is negative for one polarisation and positive for another, and that is the widest of several such stretches. But to count as hyperbolic it has to be larger in size than ε₂ in both, and no such range is 0.05 eV wide. Within that stretch it comes nearest at 7.92 eV, where ε is −0.13 + 3.8i at 25° from c and 0.14 + 4.2i at 31° from a."]}, "run_times": {"this_property": ["r²SCAN single point with independent-particle optics (9 atoms, 432 k-points, 108-point k-mesh for the optics, 154 bands, k·p interpolation between the k-points): 4.2 min on 4 vCPUs (Intel Xeon)."]}}